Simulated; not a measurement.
{"formula": "PdAu2Sn4", "space_group": "R-3m", "property": "Mössbauer parameters", "of": {"nucleus": "119Sn"}, "method": {"name": "r²SCAN", "program": "dft", "known_error": "In our tests its isomer shifts missed 27 measured ones by 0.12 mm/s on average, and its splittings were typically a quarter off, and too large for tin(II)."}, "notes": ["The parameters are for atoms at rest. Velocities are for the γ ray of 23.87 keV. The splitting has the sign of eQVzz, for the excited level's tabulated quadrupole moment Q of −132 mb (Stone, IAEA, INDC(NDS)-0833, 2021). A site's number counts its element's sites in the structure's order.", "The isomer shift is against CaSnO₃ or SnO₂, from the density at the nucleus by a straight line that is fitted to the measured shifts of 27 sites. How well it ranks similar crystals hasn't been tested.", "Spin–orbit coupling is left out, which can move the gradients at and beside Au and Sn. In our tests it moved some heavy elements' by next to nothing, and Bi's in Bi₂Se₃ by over half."], "caution": "The crystal's structure or ground state is in some doubt; see the notes after the results.", "values": {"sites": {"Sn1": {"isomer_shift_mm_per_s": 2.4, "quadrupole_splitting_mm_per_s": -0.57, "Vzz_1e21_V_per_m2": 6.82, "asymmetry": 0.03, "Vzz_axis": "along c (towards a neighbouring Au)"}, "Sn2": {"isomer_shift_mm_per_s": 2.31, "quadrupole_splitting_mm_per_s": -0.74, "Vzz_1e21_V_per_m2": 8.91, "asymmetry": 0.01, "Vzz_axis": "along c"}}, "mean_isomer_shift_mm_per_s": 2.35}, "structure": {"cell": {"a": 4.436, "c": 28.334}, "sites": [["Pd", "3a", 0, 0, 0], ["Au", "6c", 0, 0, 0.0974], ["Sn", "6c", 0, 0, 0.2008], ["Sn", "6c", 0, 0, 0.3743]], "relaxed_in": "r²SCAN", "starting_structure": "a calculated one from the Alexandria database"}, "ground_state": {"method": "r²SCAN", "program": "dft", "energy_above_hull_meV_per_atom": 45, "magnetic_order": "none"}, "notes_on_the_results": {"notes": ["By Löwdin's projections, Sn1's valence shell holds 1.63 s and 2.55 p electrons, of which the p orbital along the axis of Vzz holds 0.81 electrons, and the two across it 0.87 each on average; Sn2's valence shell holds 1.61 s and 2.55 p electrons, of which the p orbital along the axis of Vzz holds 0.78 electrons, and the two across it 0.89 each on average. These counts move charge from anions to cations, so they compare only between sites with like neighbours, and to about 0.03 electron. In our tests an imbalance of under 0.2 electron followed the gradient poorly. In a few test crystals an s electron was worth about +3.6 mm/s of shift, and a p electron −0.4.", "The remaining notes are on the crystal's structure and ground state.", "The crystal's relaxation began in space group C2/m with 7 atoms in the primitive cell, and ended within 0.03 Å of the higher symmetry of space group R-3m.", "The crystal lies 45 meV per atom above another structure of this formula, one from Alexandria in space group C2/m."]}, "run_times": {"this_property": ["r²SCAN single point with electric field gradients, 2 runs (7 atoms): 30 s (1,176 k-points) and 82 s (2,592 k-points) on 16 vCPUs (Intel Xeon).", "r²SCAN single point (7 atoms, 605 k-points): 18 s on 16 vCPUs (Intel Xeon).", "Together these used 35 vCPU-minutes."]}}